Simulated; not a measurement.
{"formula": "CsK2MnH6", "space_group": "I4/mmm", "property": "magnetic ground state among collinear orders", "method": {"name": "r²SCAN", "program": "dft", "known_error": "On insulators without a U in our tests, it told rightly whether a magnet has a net moment or is an antiferromagnet in 124 of 135, missed measured ordered moments by 0.4 μB on average, and gave an order to 9 of 22 that really have none. Its competing phases and elements may have used any of our builds. Put on one zero, their energies agreed within 0.13 meV per atom in nine of ten, but about one magnetic run in fifty ended in another state."}, "notes": ["The moments are spins alone, and a site's is that within a sphere whose radius is about 0.4 of its atom's shortest bond."], "caution": "Some of these results are doubtful; see the notes after them.", "values": {"magnetic_order": "antiferromagnetic", "kind_of_order_is_decided_in_this_method": true, "net_moment_μB_per_formula_unit": 0.0, "site_moments_μB": {"Mn": [1.6, -1.6]}, "list_of_orders_from_another_structure_or_filling": [{"order": "the ground state's order (spins opposed in 3/4 of the Mn–Mn pairs at 5.90 Å and half at 6.21 Å)", "energy_meV_per_magnetic_atom": -100}, {"order": "spins opposed in half of the Mn–Mn pairs at 5.90 Å and 1/4 at 6.21 Å", "energy_meV_per_magnetic_atom": -98}, {"order": "spins opposed in half of the Mn–Mn pairs at 5.90 Å and half at 6.21 Å", "energy_meV_per_magnetic_atom": -79}, {"order": "spins opposed in all of the Mn–Mn pairs at 5.90 Å and half at 6.21 Å", "energy_meV_per_magnetic_atom": -3.8}, {"order": "parallel spins", "energy_meV_per_magnetic_atom": 0}]}, "structure": {"cell": {"a": 5.837, "c": 9.318}, "sites": [["Cs", "2a", 0, 0, 0], ["K", "4d", 0, 0.5, 0.25], ["Mn", "2b", 0, 0, 0.5], ["H", "4e", 0, 0, 0.3189], ["H", "8j", 0.217, 0.5, 0]], "relaxed_in": "r²SCAN", "starting_structure": "a calculated one, made by putting other elements into a structure from the Materials Project or the Crystallography Open Database and relaxing it with the learned potential PET-OMat"}, "ground_state": {"method": "r²SCAN", "program": "dft", "energy_above_hull_meV_per_atom": 45}, "notes_on_the_results": {"notes": ["By their coarse meshes of k-points, the list's energies can be several meV off.", "Spins are opposed in 3/4 of the Mn–Mn pairs at 5.84 Å and in half at 6.22 Å.", "This is the lowest state found from ten collinear starts. The list's distances and energies, per Mn, are from rougher runs with fewer k-points, on the structure to which parallel spins first relaxed. With the two compared states relaxed and with the full k-points, this state lies 3.8 meV per Mn below parallel spins. The list leaves out further states, from +118 up. In the list, the state at 0 is a metal.", "Parallel spins gain 105 meV per Mn by a distortion that changes the crystal's symmetry, to which an opposed order led, and the comparison allows for that.", "In its magnetic order, a distortion strains the crystal by up to 0.2% and shifts atoms by up to 0.01 Å, which is averaged out in the structure that is given.", "The list is from before parallel spins gained 105 meV per Mn, so its differences hold much of that gain, and aren't couplings of the spins.", "Without a U, the gap in r²SCAN of a compound with moments on an open d shell can be several times too narrow."]}}